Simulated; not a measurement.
{"formula": "CaLa2O4", "space_group": "Fd-3m", "property": "orbital make-up of the electronic states", "method": {"name": "r²SCAN, with Löwdin's projections of the states", "program": "our DFT code", "known_error": "In our tests on 61 crystals, our DFT code and VASP agreed within 0.05 eV on a centre and 1 point on a share nine times in ten, but another choice of orbitals often changes a share by 10 to 60% of itself, and typically moves a centre by 0.1 eV, or by 0.3 for an early metal's d and 0.7 for a metal's p."}, "notes": ["Our DFT code projects the states on free atoms' orbitals, made orthogonal by Löwdin's method, and our own script averages over energy, so counts and shares are approximate.", "A shell's centre is the mean energy of the middle 80% of its filled states, over all its element's atoms, and its marks are the means around their 10% and 90% points. Its count includes its share of the bonds, so a formally empty shell has one too.", "What a shell has below the lowest energy that is counted, as in the 2s bands of N, O and F, is left out, so its count can be short.", "Energies are from the valence-band top, and states are counted down to −12 eV. A shell may have gaps between its marks, so its centre is a mean and needn't be a level. Weight in a distant band can pull a mark far out, and the centre too.", "The shares of the highest filled and the lowest empty state are means over any states that are degenerate with them. Those within 0.3 eV can differ, since a flatter band nearby can outweigh that state.", "The rest of the states lies in shells that aren't named, such as most elements' outer s, or in no orbital, as between the atoms. Most metals' empty p shells aren't projected on, so their neighbours' counts and shares take in part of that weight.", "The empty d shell of Ca is projected on for the shares, and not for the counts.", "The d shells of Ca and La are wide enough to take in part of the neighbours' states, so their weight in the filled states can be too high.", "The f shell of La is empty in the free atom, so its count is mixed in from other states, and its weight in the filled states depends much on the projection.", "r²SCAN puts the empty f levels of La too low, so their share of the lowest empty states can be too high.", "The remaining notes are on the crystal's structure and ground state.", "The gap in r²SCAN is typically 20 to 30% too narrow, by our tests."], "caution": "The crystal's structure or ground state is in some doubt; see the notes after the results.", "values": {"filled_shells": {"La 5d": {"electrons_per_atom": 1.2, "centre_eV": -1.45, "lower_mark_eV": -2.0, "upper_mark_eV": -0.5}, "La 4f": {"electrons_per_atom": 0.2, "centre_eV": -0.65, "lower_mark_eV": -1.6, "upper_mark_eV": -0.1}, "O 2p": {"electrons_per_atom": 4.9, "centre_eV": -0.97, "lower_mark_eV": -1.8, "upper_mark_eV": -0.2}}, "shares_within_0.3_eV_of_the_valence_band_top_percent": {"O 2p": 88, "La 4f": 3, "Ca 3d": 2, "La 5d": 2, "the rest": 6}, "shares_within_0.3_eV_of_the_conduction_band_bottom_percent": {"La 5d": 81, "Ca 3d": 11, "O 2p": 4, "La 4f": 3, "the rest": 1}, "shares_of_the_highest_filled_state_percent": {"O 2p": 91, "La 4f": 4, "the rest": 5}, "shares_of_the_lowest_empty_state_percent": {"La 5d": 84, "Ca 3d": 12, "O 2p": 3}}, "structure": {"origin_choice": 2, "cell": {"a": 10.143}, "sites": [["Ca", "8a", 0.125, 0.125, 0.125], ["La", "16d", 0.5, 0.5, 0.5], ["O", "32e", 0.2598, 0.2598, 0.2598]], "relaxed_in": "r²SCAN", "starting_structure": "a calculated one from the Open Quantum Materials Database"}, "ground_state": {"method": "r²SCAN", "program": "our DFT code", "energy_above_hull_meV_per_atom": 158, "magnetic_order": "none"}, "notes_on_the_results": {"notes": ["The remaining notes are on the crystal's structure and ground state.", "Another structure of this formula, one built by analogy with a form of BaLa₂O₄, in space group Pnma, lies 27 meV per atom below the crystal."]}, "run_times": {"this_property": ["Our DFT code, r²SCAN single point with density of states, 2 runs (14 atoms, 5×5×5 k-mesh, 10×10×10 k-mesh for the density of states): 10 s each on 16 vCPUs (AMD EPYC).", "Of these, the runs added for the analysis of the shells (methods run: r²SCAN) used 2.7 vCPU-minutes.", "Of these, the runs added for the analysis of the band edges (methods run: r²SCAN) used 2.7 vCPU-minutes.", "A calculation may also rest on runs that weren't added for it."]}}